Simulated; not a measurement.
{"formula": "MnGeO", "space_group": "P1", "property": "Bader charges", "method": {"name": "r²SCAN, with Bader's analysis of the density", "program": "our DFT code", "known_error": "In our tests on over 100 crystals, our DFT code's and VASP's mean charges of an element differed by 0.01 e in the median, and by about 0.3 e at most, in perchlorates, where our DFT code's match a calculation with all the electrons."}, "notes": ["Sites are numbered by element in the order of the structure's list, and are given only where an element's atoms differ by 0.05 e or more.", "A Bader charge is not an oxidation state: in a salt it's usually smaller, and in an alloy it also counts how the atoms share the space.", "Our own script averages the atoms' charges, and gives any maximum of the density on a bond between two like atoms of a non-metal or metalloid to those atoms.", "Electrons between the atoms, as in an electride, count as an atom's unless the density has a maximum there.", "The remaining notes are on the crystal's structure and ground state.", "Without a U, r²SCAN can turn an insulating oxide or halide with moments into a metal.", "r²SCAN can give a metal moments that are too large, or that the real one lacks, and can choose the wrong order.", "r²SCAN's large moments on Mn made several metals' volumes over 5% too large in our tests."], "caution": "The crystal's structure or ground state is in some doubt; see the notes after the results.", "values": {"mean_charges_e": {"Mn": 1.31, "Ge": 0.01, "O": -1.32}, "charges_of_unlike_sites_e": {"Mn1": 1.41, "Mn2": 1.22, "Ge1": 0.46, "Ge2": -0.45}, "mean_basin_volumes_Å3": {"Mn": 10.9, "Ge": 20.9, "O": 12.6}}, "structure": {"cell": {"a": 2.909, "b": 5.339, "c": 6.377, "alpha": 111.16, "beta": 91.13, "gamma": 104.53}, "sites": [["Mn", "1a", 0, 0, 0], ["Mn", "1a", 0.2824, 0.5795, 0.2205], ["Ge", "1a", 0.2257, 0.4785, 0.6322], ["Ge", "1a", 0.9628, 0.9368, 0.5538], ["O", "1a", 0.3478, 0.6971, 0.9466], ["O", "1a", 0.6434, 0.2934, 0.1195]], "relaxed_in": "r²SCAN", "starting_structure": "a calculated one from the Alexandria database"}, "ground_state": {"method": "r²SCAN", "program": "our DFT code", "energy_above_hull_meV_per_atom": 285, "magnetic_order": "antiferromagnetic"}, "notes_on_the_results": {"notes": ["The remaining notes are on the crystal's structure and ground state.", "The crystal's relaxation began in space group Cm with 6 atoms in the primitive cell, and didn't keep that symmetry."]}, "run_times": {"this_property": ["Our DFT code, r²SCAN single point with Bader charges (12 atoms, 480 k-points, spin-polarised): 81 s on 16 vCPUs (AMD EPYC)."]}}